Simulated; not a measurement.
{"formula": "YAl3(BO3)4", "space_group": "R32", "property": "point defect", "of": {"defect": "Si on B's site", "site": ["B", "9e", 0.557, 0, 0.5]}, "method": {"name": "r²SCAN supercell at one k-point, searched from several starting structures in PBEsol, corrected for its size, and set against HSE06's band edges", "program": "VASP 6.6.1, with our DFT code for the band edges and the permittivity, and pydefect 0.10.1 for the correction", "known_error": "Twenty donors' levels were 0.15 eV from measured ones on average, but the seven deeper than 0.1 eV were 0.4 off and the worst 1.4; formation energies were 0.5 eV off for Schottky and Frenkel pairs, nearly all in halides, and a like calculation of neutral oxygen vacancies was 0.8 eV off."}, "notes": ["The remaining notes are on the crystal's structure and ground state.", "The gap in r²SCAN is typically 20 to 30% too narrow, by our tests."], "caution": "Some of these results are doubtful; see the notes after them.", "values": {"host_band_gap_eV": 7.37, "stable_charges": [1, -1], "further_charges_may_be_stable": true, "transition_levels": [{"charges": "+1/-1", "above_valence_band_eV": 5.35, "below_conduction_band_eV": 2.02}], "formation_energy_with_fermi_level_at_valence_band_top_eV": {"+1": -2.45, "0": 3.47, "-1": 8.25}, "formation_energy_with_fermi_level_in_mid_gap_eV": 1.24, "growth_for_these_energies": {"favours_the_defect": "most", "chemical_potentials_from_elements_at_0_K_eV": {"Si": -0.47, "B": -0.16}, "in_equilibrium_with": ["solid YBO₃ from the Materials Project", "solid B₆O from the Materials Project", "solid SiO₂ from the Materials Project", "solid Al₁₆Si₂B₆O₃₇ from OQMD"]}}, "structure": {"cell": {"a": 9.286, "c": 7.225}, "sites": [["Y", "3a", 0, 0, 0], ["Al", "9d", 0.4442, 0, 0], ["B", "3b", 0, 0, 0.5], ["B", "9e", 0.557, 0, 0.5], ["O", "9e", 0.1488, 0, 0.5], ["O", "9e", 0.4087, 0, 0.5], ["O", "18f", 0.0331, 0.816, 0.1881]], "relaxed_in": "r²SCAN", "starting_structure": "a calculated one from the Materials Project"}, "ground_state": {"method": "r²SCAN", "program": "our DFT code", "energy_above_hull_meV_per_atom": 0, "magnetic_order": "none"}, "notes_on_the_results": {"notes": ["Charges from +1 to −3 were calculated, in a supercell of 120 atoms whose images lie 11.0 Å apart. There, at one mean-value k-point, away from Γ, VASP relaxed 17 defect structures with PBEsol, and then, with r²SCAN, the best at each charge that the defect held. A relaxation stops, often at its first step in the second functional, once it is predicted to gain under 4 meV more in the first or 8 meV in the second, and that gain is counted. One that runs out of steps may have up to 50 meV left. The size correction (after Kumagai and Oba) uses a static permittivity of 9.8 to 10.9 by axis. Of two sites it is on the one that is lowest at a charge of +1, by 0.49 eV in PBEsol. Its other charges were started only there, and on another site its levels may differ.", "Aligned by the mean electrostatic potential, HSE06's valence-band top lies 0.94 eV below r²SCAN's, and its conduction-band bottom 0.32 eV above r²SCAN's, whose gap is 6.11 eV with the supercell's settings. Unless it is said below, a deep level stays put while those edges move, so its depth changes by that edge's shift.", "The level (+1/−1) takes more than one electron at once (negative U), and there the charge 0 lies 0.57 eV higher.", "At a charge of +1, it has 4 O at 1.59 to 1.75 Å, where B had 3 O at 1.37 Å, and lies 0.5 Å off the site. At a charge of −1, it has 3 O at 1.61 to 1.67 Å, where B had 3 O at 1.37 Å, and lies 0.5 Å off the site. At a charge of −2, with one unpaired electron and 59% of the atoms' spin on one Y, it has 3 O at 1.63 to 1.74 Å, where B had 3 O at 1.37 Å, and lies 0.5 Å off the site.", "The following capture's numbers are only for information, and aren't settled, since the energy of one of its two charges isn't. At a charge of −2 the defect can capture a hole from the valence-band top, which frees 7.10 eV. The atoms then move, by 3.0 amu^½ Å in mass-weighted distance, and give 1.32 eV to phonons, so the emission peaks at 5.78 eV. Of that relaxation, 0.43 eV is the correction for the cell's size, mostly for the ions' polarisation beyond it. The motion and its forces are only those within the cell. By the forces that set off that motion, the phonons' mean energy is 82 meV, and so the Huang–Rhys factor is 16. That makes the band 0.77 eV wide at half its height in the cold, and 0.81 eV at 300 K. The two states' parabolas cross 6.3 eV up, which is the classical barrier to capture without light. Any error in HSE06's gap passes into these energies.", "At a charge of −2 the last electron lies on the host, is repelled by the defect, and is bound by less than the conduction-band bottom moves from r²SCAN to HSE06, so that charge isn't counted. Whether a charge more negative than −1 is stable isn't known, since that turns on an energy that this method can't give.", "These numbers aren't settled, and are only for information. With the Fermi level at the valence-band top, the formation energy came out at 15.36 eV at a charge of −2 and 22.99 eV at −3. Counted from the valence-band top, the runs put the level (−1/−2) at 7.10 eV.", "O₂ is taken as no richer than at 1000 K and 1 bar, and all else is at 0 K. With the Fermi level less than 2.45 eV above the valence-band top its energy is below zero, so it would form until it had pushed the Fermi level back.", "Only the nearest neighbours are listed, so longer bonds may be left out. HSE06 often makes so wide a gap too narrow, by a few tenths of an eV or, in the widest, by over 2 eV, so levels may lie further from one edge or both than is given, and one just inside the true gap may be missed. The edges' error also passes into the formation energies of charged states, and of those with a shallow or localised carrier."]}, "run_times": {"this_property": ["Our DFT code, r²SCAN single point (20 atoms, 4×4×4 k-mesh): 9 s on 4 vCPUs (AMD EPYC).", "Our DFT code, HSE06 single point with band energies (20 atoms, 28 k-points, bands at 4 k-points): 42 s on 16 vCPUs (AMD EPYC).", "Our DFT code, r²SCAN single point with band energies (20 atoms, 100 k-points, bands at 4 k-points): 10 s on 4 vCPUs (AMD EPYC).", "Our DFT code, r²SCAN DFPT Γ-point phonons, permittivity and Born charges with their ground state (20 atoms, 4×4×4 k-mesh, further k-points of its own for the field's response): 20 s on 16 vCPUs (AMD EPYC).", "pydefect, finite-size charge corrections, 20 runs: 2 to 3 s each on 4 vCPUs (Intel Xeon), summing to 43 s.", "Its runs, timed or not, include those on the perfect crystal, and any on an element, but not those behind its hull of competing phases."]}}